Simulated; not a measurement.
{"formula": "ZrNbMn", "space_group": "I4mm", "property": "Bader charges", "method": {"name": "r²SCAN, with Bader's analysis of the density", "program": "our DFT code", "known_error": "In our tests on over 100 crystals, our DFT code's and VASP's mean charges of an element differed by 0.01 e in the median, and by about 0.3 e at most, in perchlorates, where our DFT code's match a calculation with all the electrons."}, "notes": ["A Bader charge is not an oxidation state: in a salt it's usually smaller, and in an alloy it also counts how the atoms share the space.", "Our own script averages the atoms' charges, and gives any maximum of the density on a bond between two like atoms of a non-metal or metalloid to those atoms.", "Electrons between the atoms, as in an electride, count as an atom's unless the density has a maximum there.", "The remaining notes are on the crystal's structure and ground state.", "r²SCAN can give a metal moments that are too large, or that the real one lacks, and can choose the wrong order.", "r²SCAN's large moments on Mn made several metals' volumes over 5% too large in our tests."], "caution": "The crystal's structure or ground state is in some doubt; see the notes after the results.", "structure": {"cell": {"a": 3.3, "c": 10.238}, "sites": [["Zr", "2a", 0, 0, 0], ["Nb", "2a", 0, 0, 0.3154], ["Mn", "2a", 0, 0, 0.6906]], "relaxed_in": "r²SCAN", "starting_structure": "a calculated one from the Alexandria database"}, "values": {"mean_charges_e": {"Zr": 0.89, "Nb": -0.27, "Mn": -0.62}, "mean_basin_volumes_Å3": {"Zr": 17.6, "Nb": 20.4, "Mn": 17.7}}, "ground_state": {"method": "r²SCAN", "program": "our DFT code", "energy_above_hull_meV_per_atom": 162, "magnetic_order": "ferrimagnetic", "kind_of_order_is_decided_in_this_method": false}, "notes_on_the_results": {"notes": ["The remaining notes are on the crystal's structure and ground state.", "The magnetic order is undecided, since the lowest states are too close to rank with confidence."]}, "run_times": {"this_property": ["Our DFT code, r²SCAN single point with Bader charges (3 atoms, 4,096 k-points, spin-polarised): 72 s on 4 vCPUs (Intel Xeon)."]}}